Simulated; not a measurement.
{"formula": "Cd(H2PO4)2·2H2O", "space_group": "P2_1/c", "property": "band gap", "method": {"name": "HSE06, without phonons or spin–orbit coupling, but for the values that name the coupling", "program": "dft"}, "values": {"band_gap_eV": 6.42, "gap_type": "direct", "valence_top_at": "Γ", "conduction_bottom_at": "Γ", "least_direct_gap_eV": 6.42, "band_gap_with_spin_orbit_eV": 6.42}, "structure": {"cell": {"a": 5.278, "b": 10.446, "c": 8.82, "beta": 125.3}, "sites": [["Cd", "2a", 0, 0, 0], ["H", "4e", 0.1315, 0.2272, 0.5193], ["H", "4e", 0.3702, 0.5792, 0.31], ["H", "4e", 0.3799, 0.0449, 0.7125], ["H", "4e", 0.4272, 0.6058, 0.0808], ["P", "4e", 0.0847, 0.7175, 0.8304], ["O", "4e", 0.043, 0.1765, 0.866], ["O", "4e", 0.1491, 0.6403, 0.3646], ["O", "4e", 0.1587, 0.1784, 0.6278], ["O", "4e", 0.3852, 0.6363, 0.9609], ["O", "4e", 0.5141, 0.0378, 0.2351]], "relaxed_in": "r²SCAN+rVV10", "starting_structure": "a calculated one from the Materials Project"}, "ground_state": {"method": "r²SCAN+rVV10", "program": "dft", "energy_above_hull_meV_per_atom": 0, "band_gap_eV": 5.13, "magnetic_order": "none"}, "notes_on_the_results": {"notes": ["Spin–orbit coupling doesn't change the gap in r²SCAN on this structure, and so is taken not to change HSE06's."], "on_the_method": {"known_error": "In our tests on 19 crystals other than halides to which it gave over 6 eV, HSE06 missed the measured gap, mostly an edge of absorption, by 0.65 eV on average, and was usually too narrow."}}, "run_times": {"this_property": ["HSE06 single point with band energies (42 atoms, 12 k-points, bands at 4 k-points): 32 s on 16 vCPUs (AMD EPYC).", "r²SCAN single point, 2 runs (42 atoms): 8 s (36 k-points) and 13 s (108 k-points) on 16 vCPUs (AMD EPYC).", "r²SCAN single point with band energies, 2 runs (42 atoms, 36 k-points): 10 s (bands at 12 k-points) and 21 s (bands at 76 k-points) on 16 vCPUs (AMD EPYC).", "r²SCAN+SOC single point with band energies (42 atoms, 36 k-points, with a search for the band edges over many further k-points): 31 s on 16 vCPUs (AMD EPYC).", "Together these used 31 vCPU-minutes.", "Of these, the runs added for a study of the band edges with spin–orbit coupling (methods run: r²SCAN, r²SCAN+SOC) used 22 vCPU-minutes.", "A calculation may also rest on runs that weren't added for it."]}}